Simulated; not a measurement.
{"step": "C2H5* → CH3CH* + H*", "face": "CoAl(110)", "about": "Part of a network of reactions for the thermal atomic layer deposition of CoAl on itself. The slab was cut from the crystal at rev-vdW-DF2's lattice (a = 2.839 Å), and is 6.2 Å thick, with its lowest 50% of atoms held and Al and Co outermost. It's the face that NiAl and RhAl have lowest in rev-vdW-DF2, and its surface energy is 5% above that of CoAl's own lowest, (210), at the middle of the film's range of chemical potentials. In rev-vdW-DF2's tests of this slab with Cl, CO and an adatom, a finer k-mesh than the energies' moved an energy of adsorption by up to 0.02 eV (0.8%), a wider cell (where the site was the same) by 0.006 eV (0.3%), and more held layers by 0.04 eV (1.9%), where the percentages are of those energies' mean size. The clean slab has no moment in rev-vdW-DF2, but r²SCAN+rVV10 has a magnetic state that is 41 meV an atom lower, which isn't used.", "method": "Plane-wave PAW DFT in our DFT code. rev-vdW-DF2 made the structures and vibrations, from starts that learned potentials proposed, and r²SCAN+rVV10, optB88-vdW and RPBE are single points on those structures. optB88-vdW is close kin to rev-vdW-DF2, so their agreement shows little, and RPBE has no dispersion, so it binds large fragments too weakly. A star marks what is adsorbed. Each fragment is alone in its cell on a clean face, where a film that grows is crowded and rough. Energies are electronic, with no zero-point energy unless they say so. The slab is Al32Co32, with its lowest 32 atoms held, in a cell of 0.91 nm² by 22.5 Å, with a dipole correction. Its k-mesh is 2×2 shifted for structures and 3×3 shifted for energies, which are extrapolated from a Gaussian smearing of 0.2 eV. Each energy had a search for lower electronic states. rev-vdW-DF2's also tested for a magnet, and the other methods have spin only where it found one. Wavenumbers are with the slab held still, so by the reduced mass the stretch of a bond to one of its atoms is too low, by up to about half where that atom is much the lighter. Reactants and products are each at their lowest found, and apart, from runs that aren't among those timed here. Atoms count as bonded within 1.22 times the sum of their covalent radii plus 0.1 Å, and hollows of different stacking aren't told apart.", "search": "The learned potential PET-MAD began 18 scans and 40 guesses with the bonds half made, and refined the lowest, which it also tried at 24 other places. Another learned potential climbed from 32 copies of the lowest tops. DFT tried 4 of the lowest paths, and a lower one may exist. Moves between sites and conformers are taken to be faster than the step. One calculator jumped between all these structures, which is the likely cause of any warning on its trajectory's energy.", "known_errors": ["Against 15 barriers of small molecules on Ru, Rh, Ir and NiAl, derived from measurements (three are those of functionals that match molecular beams, one of them RPBE), the mean absolute error was 0.41 eV (46% of the mean size) in rev-vdW-DF2, 0.50 (55%) in r²SCAN+rVV10, 0.35 (39%) in optB88-vdW and 0.16 (18%) in RPBE. On average rev-vdW-DF2 put the 7 from the gas 0.56 eV (77%) too low, the 5 splittings on the surface 0.29 eV (31%) too low and the 3 recombinations 0.28 eV (22%) too high. In rev-vdW-DF2, 29 differences between them of over 0.2 eV (0.87 on average) were 58% off, and 86% had the right sign. So rev-vdW-DF2 missed our pass mark (0.2 eV and 25%, with differences under 50% off and 85% right in sign). RPBE met it. Trends between faces are barely tested. No measured case had a halogen, a precursor or a large ligand, or was on Mo or a silicide.", "A random 162 steps were searched again on PET-MAD alone, about three times as hard and from another seed. In rev-vdW-DF2 its top was over 0.1 eV lower (about 14% of a typical barrier) in 24, and that much higher in 11. Only 10 of the lower ones were converged saddles that lead to the products, and those were at most 0.5 eV lower.", "As a test of the program alone, VASP made r²SCAN+rVV10 single points on the same structures for 1099 steps of smaller fragments without spin. Its barriers differed from our DFT code's by a mean 0.004 eV (0.6% of their mean size), and by at most 0.03."], "outcome": "The top is a saddle that was converged on DFT's forces, with a negative curvature along its mode. DFT relaxations from its two sides gave the structures before and after it. Those could stop at 0.05 eV/Å, so either may be a shelf and no true minimum.", "top_above_the_reactants_eV": {"rev-vdW-DF2": 0.26, "r²SCAN+rVV10": 0.31, "optB88-vdW": 0.3, "RPBE": 0.3, "range": "0.05 eV, 17% of their mean size (0.05 eV without RPBE)"}, "reaction_energy_eV": {"rev-vdW-DF2": -0.45, "r²SCAN+rVV10": -0.55, "optB88-vdW": -0.34, "RPBE": -0.37, "range": "0.21 eV, 49% of their mean size (0.21 eV without RPBE)", "signs": "agree"}, "rates": {"about": "By transition-state theory, at kT/h over the highest in free energy of the top and the two sides, with no tunnelling, diffusion or count of equivalent paths. Where two fragments meet, a constant is per site, and is to be multiplied by both coverages. The adsorbate's atoms vibrate harmonically on a rigid slab, with imaginary modes and those under 50 cm⁻¹ raised to that, which understates the entropy of what is loosely bound.", "°C": [200, 300, 400], "forward": {"rev-vdW-DF2_zero_point_change_to_the_top_eV": -0.1, "rev-vdW-DF2_prefactor_over_the_top_at_300_°C_per_s": "6.1e+12", "log10_rate_constant_per_s": {"rev-vdW-DF2": [11.0, 11.4, 11.6], "r²SCAN+rVV10": [10.5, 11.0, 11.3], "optB88-vdW": [10.6, 11.0, 11.3], "RPBE": [10.7, 11.1, 11.4], "range": [0.5, 0.4, 0.3], "range_without_RPBE": [0.5, 0.4, 0.3]}}, "backward": {"rev-vdW-DF2_zero_point_change_to_the_top_eV": 0.08, "rev-vdW-DF2_prefactor_over_the_top_at_300_°C_per_s": "3.1e+12", "log10_rate_constant_per_s": {"rev-vdW-DF2": [4.1, 5.6, 6.6], "r²SCAN+rVV10": [2.5, 4.3, 5.5], "optB88-vdW": [4.8, 6.1, 7.1], "RPBE": [4.5, 5.9, 6.9], "range": [2.3, 1.8, 1.6], "range_without_RPBE": [2.3, 1.8, 1.6]}}}, "in_rev-vdW-DF2": {"apart": {"C2H5*": "C to 1 Al and 2 Co", "CH3CH*": "C to 2 Al and 2 Co; H to 1 Co", "H*": "H to 2 Co"}, "along_the_path": {"before": {"eV_against_the_top_on_the_structures_mesh": -0.23, "parting_C1–H3_Å": 1.19, "bonded": "C to 1 Al and 2 Co; H to 1 Co"}, "top": {"eV_against_the_top_on_the_structures_mesh": 0.0, "parting_C1–H3_Å": 1.65, "bonded": "C to 1 Al and 2 Co; H to 1 Co"}, "after": {"eV_against_the_top_on_the_structures_mesh": -0.49, "parting_C1–H3_Å": 2.87, "bonded": "C to 1 Al and 2 Co; H to 1 Al; H to 2 Co"}}, "at_the_top": {"bonds_to_the_slab_Å": {"C1–Co(s)": [2.01, 2.04], "C1–Al(s)": [2.26], "H3–Co(s)": [1.5]}, "own_bonds_Å": {"C1–H2": 1.13, "C1–C4": 1.53, "C4–H5": 1.1, "C4–H6": 1.1, "C4–H7": 1.1}, "bader_charge_e": -0.63, "bader_charges_e": {"C1": -0.51, "H2": -0.07, "H3": -0.09, "C4": 0.04, "H5": 0.01, "H6": 0.02, "H7": -0.02}, "work_function_eV": {"clean": 5.0, "with_it": 4.55}, "d_band_centre_of_the_bonded_atoms_when_clean_eV": -0.72, "largest_move_of_a_slab_atom_Å": 0.19, "wavenumbers_cm-1": "685i 99 147 202 271 291 417 460 908 960 991 1003 1345 1363 1412 1426 1931 2600 2905 2967 2991", "structure_Å": "C1 0.00 0.00 1.41; H2 -0.79 0.68 1.84; H3 1.08 1.25 1.40; C4 0.52 -0.68 2.69; H5 0.80 0.07 3.45; H6 -0.26 -1.32 3.11; H7 1.40 -1.31 2.50; Al(s) -1.40 0.97 -0.08; Co(s) 1.14 0.85 -0.05; Co(s) -0.39 -1.27 -0.10"}}, "run_times": ["a search for a fragment's poses with the learned potential PET-MAD (71 atoms): 246 s on 16 vCPUs (AMD EPYC).", "a search for a step's saddles with the learned potential PET-MAD (71 atoms): 1,176 s on 16 vCPUs (AMD EPYC).", "rev-vdW-DF2 search for a saddle and its ends in our DFT code, with the learned potential PET-MAD choosing the steps, 2 runs (71 atoms): 321 to 537 s each on 16 vCPUs (AMD EPYC).", "rev-vdW-DF2 relaxation of a slab in our DFT code (64 atoms): 17 s on 16 vCPUs (AMD EPYC).", "rev-vdW-DF2 single point on a slab in our DFT code, with a search for lower electronic states, 3 runs (64 to 71 atoms): 11 to 441 s each on 16 vCPUs (AMD EPYC).", "r²SCAN+rVV10 single point on a slab in our DFT code, with a search for lower electronic states, 2 runs (64 to 71 atoms): 62 to 121 s each on 16 vCPUs (AMD EPYC).", "optB88-vdW single point on a slab in our DFT code, with a search for lower electronic states, 2 runs (64 to 71 atoms): 23 to 39 s each on 16 vCPUs (AMD EPYC).", "RPBE single point on a slab in our DFT code, with a search for lower electronic states, 2 runs (64 to 71 atoms): 15 to 27 s each on 16 vCPUs (AMD EPYC).", "searches for saddles and their ends with a learned potential, and not DFT (71 atoms): 33 s on one shared H100.", "rev-vdW-DF2 force constants of an adsorbate by finite differences in our DFT code, 2 runs (71 atoms): 224 to 316 s each on 16 vCPUs (AMD EPYC)."]}